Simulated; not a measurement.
{"formula": "HfS2", "space_group": "P-3m1", "property": "electronic permittivity and Born charges", "method": {"name": "HSE06 perturbation theory, with the ions held, on the structure from r²SCAN+rVV10", "program": "dft", "known_error": "In our tests of HSE06 on 19 crystals without moments, the electronic permittivity was typically 2% from the measured one, and at worst 35% too low."}, "notes": ["The indices and the reflectance, at normal incidence, hold well below the gap and above the vibrations, and the polarisability is by Clausius and Mossotti's relation. A single permittivity is a mean over directions, and the single index and the reflectance follow from the mean electronic permittivity. The principal indices are listed lowest first, and the birefringence is their spread.", "Tensors have x along a and y in the plane of a and b, and a Born tensor is that of the atom at its site's listed position, with a row for each direction of the field.", "The structure's stability wasn't tested in HSE06.", "The values leave out spin–orbit coupling.", "The remaining notes are on the crystal's structure and ground state.", "A crystal with this formula and space group has been made, but this one began from another, predicted structure, and needn't have the same arrangement of atoms.", "The gap in r²SCAN+rVV10 is typically 20 to 30% too narrow, by our tests."], "caution": "Some of these results are doubtful; see the notes after them.", "values": {"electronic_permittivity": 6.87, "refractive_index": 2.62, "principal_refractive_indices": [2.137, 2.833, 2.833], "birefringence": 0.695, "reflectance_below_the_gap": 0.2, "electronic_polarisability_Å3_per_formula_unit": 10.6, "electronic_permittivity_tensor": [[8.02, 0, 0], [0, 8.02, 0], [0, 0, 4.57]], "born_charges_e": [{"site": "Hf", "mean": 4.88, "tensor": [[6.34, 0, 0], [0, 6.34, 0], [0, 0, 1.95]]}, {"site": "S", "mean": -2.44, "tensor": [[-3.17, 0, 0], [0, -3.17, 0], [0, 0, -0.97]]}]}, "measured": ["Measured: electronic permittivity 5.3 (CdI2 type, in the basal plane, 298 K, infrared reflectance).", "Measured: electronic permittivity 6.2 (in the basal plane).", "Measured: electronic permittivity 6.2 (in the basal plane, infrared reflectivity).", "Measured: refractive index 2.49."], "structure": {"cell": {"a": 3.63, "c": 5.88}, "sites": [["Hf", "1a", 0, 0, 0], ["S", "2d", "1/3", "2/3", 0.2446]], "relaxed_in": "r²SCAN+rVV10", "starting_structure": "a guess, made by putting other elements into another crystal's structure, and relaxing or resizing it with learned potentials"}, "ground_state": {"method": "r²SCAN+rVV10", "program": "dft", "energy_above_hull_meV_per_atom": 0, "magnetic_order": "none"}, "notes_on_the_results": {"notes": ["Where the gap without exact exchange is narrow or closed, as it is here, HSE06's electronic permittivity can be far off.", "The remaining notes are on the crystal's structure and ground state.", "The crystal's relaxation began in space group P-3m1 with 9 atoms in the primitive cell, and ended within 0.03 Å of a smaller cell in that group.", "Only estimates put some other structures of this formula higher, so one may still be lower. They rest on stored DFT results in the DFT code's r²SCAN, shifted by a fit to the scale of the DFT code's r²SCAN+rVV10. Only the shift depends on structures that a learned potential relaxed."]}, "run_times": {"this_property": ["HSE06 single point (3 atoms, 75 k-points): 6 s on 16 vCPUs (AMD EPYC).", "HSE06 DFPT permittivity and Born charges with their ground state (3 atoms, 75 k-points, 600-point k-mesh for the field's response in a reduced basis, 32-point k-mesh for the exact exchange in that response): 2.9 min on 16 vCPUs (AMD EPYC).", "Together these used 48 vCPU-minutes."]}}